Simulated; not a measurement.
{"formula": "La2Fe2Ga2C", "space_group": "C2/m", "property": "relaxed structure and formation energy", "method": {"name": "r²SCAN", "program": "dft", "known_error": "On magnetic metals in our tests, it missed measured formation enthalpies by 0.08 eV per atom and volumes by 2% on average. Its competing phases and elements may have used any of our builds. Put on one zero, their energies agreed within 0.13 meV per atom in nine of ten, but about one magnetic run in fifty ended in another state."}, "notes": ["A learned potential took the relaxation's first steps, and DFT finished it. No distortion of lower symmetry was looked for, except any that an order of spins or orbitals brings, so the crystal may be unstable against one.", "The hull is built from a list of measured and predicted phases of these elements, in the same method. Most of those were relaxed by a learned potential and then loosely by DFT, which in a few left the potential's cell as it was.", "In our tests the cohesive energies of 22 transition metals missed by 0.4 eV per atom on average, and a compound carries its elements' errors in proportion.", "Our list of phases has no other structure of this formula, so none was compared.", "r²SCAN puts the magnetic metals Cr, Fe and Co too low in energy beside many of their compounds, so one that has been made can seem unstable, most of all where that element is among its competing phases. In our tests, the formation energies of CoSb, Co₂P, Zr₂Co, HfCo₂, FeGe, FeSi and Cr₃Si lay about 0.1 to 0.2 eV per atom above measured ones, but those of Pt's alloys with Cr or Fe (CrPt₃, FePt, FePt₃ and Fe₃Pt) lay about as far below.", "r²SCAN can give a metal moments that are too large, or that the real one lacks, and can choose the wrong order."], "caution": "Some of these results are doubtful; see the notes after them.", "values": {"formation_energy_eV_per_atom": -0.362, "energy_above_hull_meV_per_atom": 81, "cohesive_energy_eV_per_atom": 4.72, "band_gap_eV": 0.0, "states_at_fermi_level_per_eV_per_atom": 0.25, "unenhanced_sommerfeld_coefficient_mJ_per_K2_per_mol_of_atoms": 0.58, "density_g_per_cm3": 6.65, "volume_Å3_per_atom": 19.29, "magnetic_order": "antiferromagnetic", "kind_of_order_is_decided_in_this_method": true, "net_moment_μB_per_formula_unit": 0.0, "dimensions_of_bonding": 3, "is_polar": false, "nearest_neighbours_Å": {"Fe–C": 1.82, "Fe–Ga": 2.46, "La–C": 2.77}, "neighbours": {"La": "2 C at 2.77 Å (100° apart), 6 Fe at 3.19 to 3.45 Å, 6 Ga at 3.23 to 3.61 Å and 3 La (1 at 3.56 and 2 at 3.95 Å)", "Fe": "1 C at 1.82 Å, 3 Ga (2 at 2.46 and 1 at 2.49 Å), 6 La at 3.19 to 3.45 Å and 2 Fe at 3.23 Å", "Ga": "3 Fe (2 at 2.46 and 1 at 2.49 Å), 1 Ga at 3.03 Å and 5 La (1 at 3.23, 2 at 3.25 and 2 at 3.36 Å)", "C": "2 Fe at 1.82 Å (180° apart) and 4 La at 2.77 Å [CFe₂La₄ octahedron, angles 80 to 100°]"}, "lowest_mixture_of_other_formulas": [{"formula": "La2Ga3", "space_group": "Cmcm", "share_of_atoms": 0.408, "formation_energy_eV_per_atom": -0.768, "structure_is_from": "Alexandria"}, {"formula": "Fe", "share_of_atoms": 0.286}, {"formula": "La4C7", "space_group": "P2_1/c", "share_of_atoms": 0.225, "formation_energy_eV_per_atom": -0.325, "structure_is_by_analogy": true}, {"formula": "LaGa", "space_group": "Cmcm", "share_of_atoms": 0.082, "formation_energy_eV_per_atom": -0.69, "structure_is_from": "the Materials Project"}], "energy_above_that_mixture_meV_per_atom": 81}, "structure": {"cell": {"a": 11.393, "b": 4.235, "c": 7.35, "beta": 130.42}, "sites": [["La", "4i", 0.4415, 0, 0.7093], ["Fe", "4i", 0.1922, 0, 0.093], ["Ga", "4i", 0.1665, 0, 0.7302], ["C", "2a", 0, 0, 0]], "relaxed_in": "r²SCAN", "before_relaxation": {"source": "a calculated one from the Alexandria database", "space_group": "C2/m", "cell": {"a": 11.298, "b": 4.146, "c": 7.382, "beta": 130.18}, "sites": [["La", "4i", 0.4456, 0, 0.7121], ["Fe", "4i", 0.1863, 0, 0.0807], ["Ga", "4i", 0.1777, 0, 0.7418], ["C", "2a", 0, 0, 0]]}}, "notes_on_the_results": {"notes": ["The states at the Fermi level are averaged over about 0.1 eV. Its bands overlap so little that this average may be what gives it most of them, so they and the Sommerfeld coefficient are only rough.", "The formation energy is relative to double hcp La, ferromagnetic bcc Fe, α-Ga and graphite.", "It has no gap, as the valence and conduction bands overlap, by at least 0.06 eV."]}, "run_times": {"relaxation_and_ground_state": ["The learned potential PET-OMat, first guess at the structure, which DFT may not use (7 atoms): 9 s on 4 vCPUs (AMD EPYC).", "r²SCAN single point, 16 runs (7 atoms): from 8 s (72 k-points, spin-polarised) to 27 s (240 k-points, spin-polarised, light settings) on 4 vCPUs, summing to 4.6 min.", "r²SCAN single point, 21 runs (spin-polarised): from 4 s (14 atoms, 120 k-points, light settings) to 24 s (7 atoms, 672 k-points) on 16 vCPUs, summing to 4.4 min.", "r²SCAN relaxation, 13 runs: from 13 s (7 atoms, 288 k-points, 7 steps) to 96 s (14 atoms, 180 k-points, spin-polarised, 11 steps) on 16 vCPUs, summing to 7.1 min.", "r²SCAN single point with band energies, 3 runs (7 atoms, 672 k-points, spin-polarised): from 23 s (bands at 26 k-points) to 27 s (bands at 34 k-points) on 16 vCPUs (AMD EPYC), summing to 74 s.", "Together these used 3.7 vCPU-hours."]}}